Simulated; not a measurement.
{"formula": "Mg4PtSn", "space_group": "C2/c", "property": "Mössbauer parameters", "of": {"nucleus": "119Sn"}, "method": {"name": "r²SCAN", "program": "dft", "known_error": "In our tests its isomer shifts missed 27 measured ones by 0.12 mm/s on average, and its splittings were typically a quarter off, and too large for tin(II)."}, "notes": ["The parameters are for atoms at rest. Velocities are for the γ ray of 23.87 keV. The splitting has the sign of eQVzz, for the excited level's tabulated quadrupole moment Q of −132 mb (Stone, IAEA, INDC(NDS)-0833, 2021).", "The isomer shift is against CaSnO₃ or SnO₂, from the density at the nucleus by a straight line that is fitted to the measured shifts of 27 sites. How well it ranks similar crystals hasn't been tested.", "Spin–orbit coupling is left out, which can move the gradients at and beside Pt and Sn. In our tests it moved some heavy elements' by next to nothing, and Bi's in Bi₂Se₃ by over half.", "Where the asymmetry is near 1, the signs and Vzz's axis say little."], "values": {"sites": {"Sn": {"isomer_shift_mm_per_s": 2.13, "quadrupole_splitting_mm_per_s": -0.84, "Vzz_1e21_V_per_m2": 8.88, "asymmetry": 0.96, "Vzz_axis": "at 64° to its shortest bond (to Mg)"}}}, "structure": {"cell": {"a": 7.958, "b": 12.558, "c": 5.534, "beta": 108.27}, "sites": [["Mg", "8f", 0.1082, 0.1693, 0.0473], ["Mg", "8f", 0.2149, 0.4273, 0.3682], ["Pt", "4e", 0, 0.0031, 0.25], ["Sn", "4e", 0, 0.6316, 0.25]], "relaxed_in": "r²SCAN", "starting_structure": "a calculated one from the Alexandria database"}, "ground_state": {"method": "r²SCAN", "program": "dft", "energy_above_hull_meV_per_atom": 67, "magnetic_order": "none"}, "notes_on_the_results": {"notes": ["By Löwdin's projections, Sn's valence shell holds 1.80 s and 4.23 p electrons, of which the p orbital along the axis of Vzz holds 1.37 electrons, and the two across it 1.43 each on average. These counts move charge from anions to cations, so they compare only between sites with like neighbours, and to about 0.03 electron. In our tests an imbalance of under 0.2 electron followed the gradient poorly. In a few test crystals an s electron was worth about +3.6 mm/s of shift, and a p electron −0.4."]}, "run_times": {"this_property": ["r²SCAN single point with electric field gradients, 2 runs (12 atoms): 16 s (384 k-points) and 22 s (768 k-points) on 16 vCPUs (AMD EPYC).", "r²SCAN single point (12 atoms, 384 k-points): 18 s on 16 vCPUs (AMD EPYC).", "Together these used 15 vCPU-minutes."]}}